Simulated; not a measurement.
{"material": "amorphous Ta₀.₇Al₀.₃O₂.₂ on GaN", "family": "amorphous insulators on GaN and silicon carbide", "design": {"channel": "GaN", "host": "Ta", "guest": "Al", "share": 0.3, "nitrogen": 0}, "what": "one cell of amorphous Ta₀.₇Al₀.₃O₂.₂", "formula": "Al9Ta21O66", "method": "Quenched from the melt with the learned potential PET-MAD, which also gave the vibrations, and relaxed with its cell in r²SCAN (our DFT code). The gap with vibrations is from one snapshot, so its difference from the gap at rest is noisy. A gap is at Γ. It passes over one filled level for every 20 anions, and up to as many empty ones that are spread over fewer than ten atoms. The optical permittivity is from r²SCAN in VASP.", "check_against_measurements": {"summary": "Barriers for holes were compared with 18 photoemission values from three groups, mostly of simple oxides on GaN. A change of insulator within one group's values was 0.63 eV off, against 1.03 eV for predicting no change, but among the metal oxides alone it was hardly better than predicting no change. Barriers for electrons failed the same check (1.6 eV off, no better than no change), and oxynitrides, the interface's own dipole and the other properties are unchecked.", "properties": {"barrier for holes": {"bar": "missed, with an error in a change of 0.63 eV, where 0.5 was allowed and predicting no change gives 1.03", "least_change_taken_as_resolved": "0.65 eV"}}, "failed": {"barrier for electrons": "an error in a change of 1.63 eV, against a bar of 0.50 and 1.60 for predicting no change"}}, "known_limit": "Against 12 measured cases on GaN and SiC, ten of this method's conduction edges were within about 0.8 eV, as often high as low. MgO's was about 3 eV too low, and that of an oxide of Al and Ti 1.5 eV too high. So a change in the barrier for electrons between insulators was no better than predicting none.", "caveats": ["By our own rule, a cell is partly crystallised if its cations' strongest Bragg peak is over half a perfect crystal's. Glassy ones have 0.15 to 0.4 of it, and some lie between.", "The hybrid's gaps of these glasses can miss those of real films by about 2 eV either way. Silica's is 9.9 eV against a measured 8.9 (Afanas'ev and Stesmans, 2000), and MgO's barriers on GaN are 2.3 eV for holes and 0.1 for electrons, against a measured 1.2 and 2.8 (Supardan and colleagues, 2019)."], "quench_ps": 13.8, "partly_crystallised": false, "density_g_cm3": 5.953, "optical_permittivity_zz": 3.465, "gap_ev": {"r2scan": 3.941, "hse06": 5.048, "dielectric_dependent_pbe0": 6.186, "dielectric_dependent_pbe0_with_vibrations": 5.971}, "cations": {"Al": {"anions_around": 4.556, "median_bond_angstrom": 1.788}, "Ta": {"anions_around": 5.524, "median_bond_angstrom": 1.965}}, "largest_force_left_ev_angstrom": 0.039, "structure_from_learned_potential": {"lattice_angstrom": [[11.257, 0.0, 0.0], [0.0, 11.257, 0.0], [0.0, 0.0, 11.257]], "sites_fractional": [["O", 0.4311, 0.7873, 0.151], ["Ta", 0.1993, 0.0902, 0.5992], ["O", 0.5115, 0.8643, 0.4779], ["O", 0.9181, 0.1384, 0.1834], ["Ta", 0.8193, 0.7666, 0.2348], ["Ta", 0.6414, 0.0756, 0.8758], ["O", 0.6537, 0.8049, 0.2483], ["O", 0.0914, 0.53, 0.2752], ["O", 0.8545, 0.8693, 0.3544], ["O", 0.1299, 0.0028, 0.2732], ["Ta", 0.4878, 0.9313, 0.0763], ["O", 0.1449, 0.243, 0.2088], ["Ta", 0.6167, 0.9739, 0.5775], ["O", 0.3188, 0.2373, 0.6101], ["O", 0.6011, 0.7911, 0.0234], ["Al", 0.5666, 0.6875, 0.6385], ["Ta", 0.038, 0.1806, 0.3197], ["O", 0.7778, 0.9632, 0.5636], ["Ta", 0.3783, 0.31, 0.4781], ["O", 0.4717, 0.0131, 0.2405], ["O", 0.5534, 0.0778, 0.4607], ["Al", 0.4064, 0.7419, 0.4365], ["O", 0.2768, 0.2125, 0.9935], ["O", 0.4153, 0.682, 0.5905], ["O", 0.8133, 0.5193, 0.6566], ["O", 0.8085, 0.7152, 0.8893], ["O", 0.2563, 0.669, 0.4017], ["O", 0.0721, 0.1543, 0.9823], ["O", 0.3757, 0.1719, 0.3747], ["O", 0.3337, 0.8655, 0.3563], ["Al", 0.0887, 0.5259, 0.9156], ["O", 0.1184, 0.4269, 0.0339], ["O", 0.6514, 0.6308, 0.517], ["O", 0.6426, 0.6383, 0.7683], ["O", 0.4767, 0.4447, 0.5315], ["O", 0.3155, 0.0017, 0.5335], ["O", 0.2108, 0.0774, 0.7752], ["O", 0.963, 0.5164, 0.8317], ["O", 0.7402, 0.464, 0.9363], ["Ta", 0.5612, 0.6797, 0.1771], ["Al", 0.0536, 0.7968, 0.0517], ["Al", 0.4224, 0.9899, 0.4076], ["O", 0.7101, 0.3025, 0.1164], ["O", 0.7781, 0.1517, 0.9439], ["O", 0.3438, 0.9909, 0.0212], ["Ta", 0.6549, 0.8017, 0.8604], ["O", 0.7358, 0.6433, 0.1261], ["Ta", 0.7702, 0.1472, 0.1167], ["Ta", 0.2861, 0.6596, 0.7158], ["O", 0.0635, 0.6451, 0.014], ["O", 0.7507, 0.4577, 0.4226], ["O", 0.5925, 0.8349, 0.6899], ["O", 0.5295, 0.939, 0.8948], ["O", 0.2553, 0.4048, 0.4178], ["O", 0.612, 0.0803, 0.7055], ["Ta", 0.1705, 0.8544, 0.3144], ["Al", 0.9419, 0.475, 0.312], ["O", 0.4172, 0.6717, 0.834], ["O", 0.4104, 0.4017, 0.9269], ["O", 0.8784, 0.7499, 0.5634], ["Al", 0.1445, 0.5773, 0.1358], ["O", 0.865, 0.6306, 0.3293], ["O", 0.0661, 0.8227, 0.4371], ["O", 0.141, 0.7544, 0.1821], ["O", 0.5352, 0.3249, 0.3705], ["O", 0.1946, 0.5579, 0.6076], ["Al", 0.1446, 0.2742, 0.0584], ["O", 0.1361, 0.1772, 0.4685], ["O", 0.8795, 0.4604, 0.166], ["O", 0.6091, 0.5007, 0.2332], ["O", 0.9398, 0.0669, 0.415], ["O", 0.9149, 0.8257, 0.1145], ["O", 0.6855, 0.1348, 0.2671], ["Ta", 0.8353, 0.6027, 0.5151], ["O", 0.9621, 0.3224, 0.348], ["Ta", 0.731, 0.4693, 0.1056], ["O", 0.5339, 0.5742, 0.039], ["Ta", 0.9356, 0.9286, 0.4996], ["O", 0.5242, 0.1862, 0.9047], ["O", 0.7503, 0.9317, 0.8454], ["O", 0.4745, 0.2478, 0.1374], ["O", 0.2274, 0.558, 0.8502], ["Ta", 0.1626, 0.5418, 0.4455], ["Ta", 0.5258, 0.1782, 0.2742], ["Ta", 0.1953, 0.054, 0.9385], ["Ta", 0.8053, 0.5645, 0.8207], ["O", 0.6377, 0.0317, 0.0664], ["Al", 0.4226, 0.2609, 0.9899], ["O", 0.2952, 0.5772, 0.0962], ["O", 0.2097, 0.7922, 0.7203], ["O", 0.0585, 0.9931, 0.6025], ["O", 0.4935, 0.6408, 0.3442], ["Ta", 0.5908, 0.4934, 0.4079], ["O", 0.1179, 0.9099, 0.9699], ["Ta", 0.3859, 0.5573, 0.9597], ["O", 0.9901, 0.5245, 0.4739]]}, "structure_after_r2scan": {"lattice_angstrom": [[11.263, 0.11, -0.045], [0.11, 11.192, 0.131], [-0.045, 0.131, 11.286]], "sites_fractional": [["O", 0.4309, 0.7867, 0.1498], ["Ta", 0.196, 0.084, 0.5996], ["O", 0.5126, 0.8649, 0.4765], ["O", 0.9172, 0.1348, 0.1838], ["Ta", 0.8189, 0.7655, 0.2337], ["Ta", 0.6403, 0.0763, 0.8724], ["O", 0.6539, 0.8039, 0.2504], ["O", 0.0939, 0.5341, 0.276], ["O", 0.8637, 0.8638, 0.351], ["O", 0.1258, 0.0005, 0.2784], ["Ta", 0.4874, 0.9325, 0.0752], ["O", 0.1416, 0.2401, 0.2106], ["Ta", 0.616, 0.9756, 0.5759], ["O", 0.3211, 0.2269, 0.6078], ["O", 0.5999, 0.7909, 0.0243], ["Al", 0.5693, 0.6919, 0.6352], ["Ta", 0.0334, 0.1781, 0.3197], ["O", 0.7757, 0.9573, 0.558], ["Ta", 0.3787, 0.304, 0.4782], ["O", 0.4714, 0.0131, 0.2361], ["O", 0.5497, 0.081, 0.4572], ["Al", 0.4084, 0.7429, 0.4347], ["O", 0.2757, 0.2172, 0.9945], ["O", 0.4173, 0.6824, 0.5899], ["O", 0.8159, 0.5117, 0.6596], ["O", 0.8057, 0.7112, 0.8917], ["O", 0.2595, 0.6706, 0.3982], ["O", 0.0701, 0.1651, 0.9823], ["O", 0.3719, 0.1692, 0.3701], ["O", 0.3348, 0.8682, 0.3537], ["Al", 0.0924, 0.5337, 0.9175], ["O", 0.1223, 0.4338, 0.0383], ["O", 0.6515, 0.6301, 0.5166], ["O", 0.6445, 0.6393, 0.7661], ["O", 0.4789, 0.4342, 0.5345], ["O", 0.3136, 0.9964, 0.534], ["O", 0.2038, 0.0832, 0.7752], ["O", 0.9676, 0.5204, 0.8333], ["O", 0.7438, 0.4617, 0.9379], ["Ta", 0.5636, 0.6785, 0.1787], ["Al", 0.0498, 0.8032, 0.0525], ["Al", 0.4184, 0.993, 0.4069], ["O", 0.7133, 0.3014, 0.1184], ["O", 0.7752, 0.1519, 0.9425], ["O", 0.3427, 0.9938, 0.0183], ["Ta", 0.6523, 0.8002, 0.8606], ["O", 0.7369, 0.644, 0.1259], ["Ta", 0.769, 0.1432, 0.1153], ["Ta", 0.2891, 0.6675, 0.7163], ["O", 0.0653, 0.6526, 0.013], ["O", 0.7462, 0.448, 0.4352], ["O", 0.5894, 0.8382, 0.6895], ["O", 0.5279, 0.9411, 0.8925], ["O", 0.2527, 0.4053, 0.4258], ["O", 0.6161, 0.0837, 0.7012], ["Ta", 0.171, 0.8502, 0.3171], ["Al", 0.9482, 0.4765, 0.31], ["O", 0.4202, 0.6779, 0.8365], ["O", 0.4118, 0.4062, 0.9252], ["O", 0.8781, 0.7415, 0.5625], ["Al", 0.1472, 0.5821, 0.1364], ["O", 0.8609, 0.6239, 0.3296], ["O", 0.0704, 0.8156, 0.442], ["O", 0.1372, 0.7571, 0.1832], ["O", 0.5298, 0.3246, 0.3649], ["O", 0.195, 0.5693, 0.6088], ["Al", 0.1448, 0.2785, 0.0612], ["O", 0.1311, 0.1735, 0.4699], ["O", 0.884, 0.4601, 0.1648], ["O", 0.6169, 0.501, 0.2381], ["O", 0.937, 0.0637, 0.4169], ["O", 0.9084, 0.8279, 0.1103], ["O", 0.6837, 0.1267, 0.2639], ["Ta", 0.8337, 0.5944, 0.5164], ["O", 0.9587, 0.3218, 0.3475], ["Ta", 0.7342, 0.4689, 0.1072], ["O", 0.5373, 0.5714, 0.0425], ["Ta", 0.9364, 0.9217, 0.5003], ["O", 0.5208, 0.1871, 0.8997], ["O", 0.7476, 0.9293, 0.8441], ["O", 0.477, 0.2491, 0.1325], ["O", 0.23, 0.5659, 0.8517], ["Ta", 0.1632, 0.5461, 0.4487], ["Ta", 0.5247, 0.1772, 0.272], ["Ta", 0.1916, 0.061, 0.9388], ["Ta", 0.8074, 0.562, 0.8217], ["O", 0.6381, 0.0284, 0.0626], ["Al", 0.4215, 0.2623, 0.9866], ["O", 0.2976, 0.5809, 0.0971], ["O", 0.2151, 0.8033, 0.7184], ["O", 0.0574, 0.9852, 0.603], ["O", 0.4939, 0.6397, 0.3444], ["Ta", 0.5895, 0.4887, 0.412], ["O", 0.1142, 0.9176, 0.9723], ["Ta", 0.3885, 0.5614, 0.962], ["O", 0.9921, 0.5193, 0.4742]]}, "run_times": ["r²SCAN and HSE06 on the channel's crystal in our DFT code (4 atoms): 11 s on 16 vCPUs (Intel Xeon).", "melt, quench and vibrations of the glass with PET-MAD, 6 runs (96 atoms): 1,826 to 2,094 s each on 4 vCPUs (AMD EPYC).", "r²SCAN relaxation of the glass in our DFT code, 6 runs (96 atoms): 164 to 780 s each on 16 vCPUs (AMD EPYC).", "levels of the glass in our DFT code, once with HSE06 and twice with dielectric-dependent PBE0, 6 runs (96 atoms): 174 to 640 s each on 16 vCPUs (AMD EPYC, Intel Xeon).", "melt and quench of the insulator on the channel with PET-MAD, 10 runs (286 atoms): 1,157 to 2,018 s each on 16 vCPUs (AMD EPYC).", "r²SCAN relaxation of the stack in our DFT code, 10 runs (376 atoms): 320 to 786 s each on 16 vCPUs (AMD EPYC, Intel Xeon)."]}